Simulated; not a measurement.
{"series": "A free film of cubic (Fm-3m) ZrO2 with (111) faces, 5 layers of cations thick, at its crystal's own lattice, with both faces ended alike", "what_changes": "the ending", "about": "These values are gathered from the members' own records, and the series may have further members that aren't given here. A pair of members is compared in the methods that have both. The methods disagree on it if two put it in opposite orders, each by more than any stated margin, and it's otherwise too close to tell if one is within that margin. Signs are counted likewise. A percentage is null where the mean size is within the margin. Agreement between methods doesn't show that they're right.", "quantities": [{"quantity": "the film's gap, in eV", "methods_and_checks": [{"for": ["bare"], "about": "Single points, in VASP unless another code is named, on r²SCAN+rVV10 structures that the learned potential PET-MAD searched, at 0 K with static nuclei. One-shot HSE06 is HSE06's energy and levels on r²SCAN+rVV10's orbitals, without self-consistency. The crystals' ionisation energies in HSE06, one-shot or self-consistent, against 9 from photoemission on oxides and GaN: 7% off on average (our mark is 10%), and 3 are too large in size; the changes between them are 71% off (mark 50%), and 24 of 27 go the right way. This missed our marks. A search with twice the effort, from another seed, found a lower form, by over 0.02 J/m², in 0 of 40 bare films that keep their phase. The largest gain was 0.00 J/m², or 0% of their mean surface energy. The records give the forms so found, but a film with no such start may have missed as much. One-shot gaps are wider than self-consistent ones by 10% in TiO2, 32% in CeO2, and within 5% of them in our other compounds that had both."}, {"for": ["2 × (H2O taken up) on each face", "4 × (H2O taken up) on each face", "1 × (HF taken up) on each face", "2 × (O replaced by NH) on each face"], "about": "Single points, in VASP unless another code is named, on r²SCAN+rVV10 structures that the learned potential PET-MAD searched, at 0 K with static nuclei. One-shot HSE06 is HSE06's energy and levels on r²SCAN+rVV10's orbitals, without self-consistency. The crystals' ionisation energies in HSE06, one-shot or self-consistent, against 9 from photoemission on oxides and GaN: 7% off on average (our mark is 10%), and 3 are too large in size; the changes between them are 71% off (mark 50%), and 24 of 27 go the right way. This missed our marks. A search with twice the effort, from another seed, found a lower form, by over 0.02 J/m², in 3 of 34 films with an ending or moved ions that keep their phase. The largest gain was 0.09 J/m², or 8% of their mean surface energy. The records give the forms so found, but a film with no such start may have missed as much. With hydrogen on the faces, the levels depend on which of several nearly tied arrangements is lowest. In 33 of our first 94 watered films with several forms, those within 0.1 eV of each other differed by over 0.5 eV in the vacuum's step, and by up to 1.9 eV, or 30% of an ionisation energy. One-shot gaps are wider than self-consistent ones by 10% in TiO2, 32% in CeO2, and within 5% of them in our other compounds that had both."}, {"for": ["2 × (O replaced by 2 F) on each face"], "about": "Single points, in VASP unless another code is named, on r²SCAN+rVV10 structures that the learned potential PET-MAD searched, at 0 K with static nuclei. One-shot HSE06 is HSE06's energy and levels on r²SCAN+rVV10's orbitals, without self-consistency. The crystals' ionisation energies in HSE06, one-shot or self-consistent, against 9 from photoemission on oxides and GaN: 7% off on average (our mark is 10%), and 3 are too large in size; the changes between them are 71% off (mark 50%), and 24 of 27 go the right way. This missed our marks. A search with twice the effort, from another seed, found a lower form, by over 0.02 J/m², in 3 of 34 films with an ending or moved ions that keep their phase. The largest gain was 0.09 J/m², or 8% of their mean surface energy. The records give the forms so found, but a film with no such start may have missed as much. One-shot gaps are wider than self-consistent ones by 10% in TiO2, 32% in CeO2, and within 5% of them in our other compounds that had both."}], "members": [{"member": "bare", "note": "It keeps its phase only while its symmetry is held.", "r²SCAN+rVV10": 4.04, "one-shot HSE06": 5.25}, {"member": "2 × (H2O taken up) on each face", "note": "It has left its phase, as it was cut, and its middle fits the tetragonal (P4₂/nmc) crystal.", "r²SCAN+rVV10": 4.7, "one-shot HSE06": 6.0}, {"member": "4 × (H2O taken up) on each face", "note": "It has left its phase, as it was cut, and its middle fits the tetragonal (P4₂/nmc) crystal.", "r²SCAN+rVV10": 4.76, "one-shot HSE06": 5.82}, {"member": "1 × (HF taken up) on each face", "note": "It has left its phase, as it was cut, and its middle fits the tetragonal (P4₂/nmc) crystal.", "r²SCAN+rVV10": 4.58, "one-shot HSE06": 5.81}, {"member": "2 × (O replaced by 2 F) on each face", "note": "It has left its phase, as it was cut, and its middle fits the tetragonal (P4₂/nmc) crystal.", "r²SCAN+rVV10": 4.81, "one-shot HSE06": 6.04}, {"member": "2 × (O replaced by NH) on each face", "note": "It has left its phase, as it was cut, and its middle fits the tetragonal (P4₂/nmc) crystal.", "r²SCAN+rVV10": 3.48, "one-shot HSE06": 4.54}], "agreement": {"margin": 0.05, "one-shot HSE06 against r²SCAN+rVV10": {"on_each_member's_sign": {"agree": 6, "disagree": 0}, "on_each_pair's_order": {"agree": 11, "disagree": 1, "too_close_to_tell": 3}, "mean_difference": 1.18, "mean_absolute_difference_as_percent_of_the_mean_size": 26.9, "mean_absolute_difference_in_changes_between_members_as_percent_of_their_mean_size": 19.4}}}, {"quantity": "the film's energy over the compound's usual crystal, against free H2O at 0 K, in meV per cation", "methods_and_checks": ["Single points, in VASP unless another code is named, on r²SCAN+rVV10 structures that the learned potential PET-MAD searched, at 0 K with static nuclei. One-shot HSE06 is HSE06's energy and levels on r²SCAN+rVV10's orbitals, without self-consistency. r²SCAN+rVV10's adsorption energies of water, with no vibrations, against 10 heats measured on oxides' powders: 39% off on average (our mark is 25%), and 10 are too large in size; the changes between them are 59% off (mark 50%), and 26 of 33 go the right way. This missed our marks. r²SCAN+rVV10's adsorption energies of water and ammonia, with no vibrations, against 6 from thermal desorption off single faces of TiO2 and MgO: 24% off on average (our mark is 25%), and 5 are too large in size; the changes between them are 40% off (mark 50%), and 6 of 6 go the right way. This met our marks. r²SCAN+rVV10's surface energies with water, against 7 measured on powders: 62% off on average (our mark is 25%), and 0 are too large in size; the changes between them are 92% off (mark 50%), and 13 of 17 go the right way. This missed our marks. A search with twice the effort, from another seed, found a lower form, by over 0.02 J/m², in 3 of 34 films with an ending or moved ions that keep their phase. The largest gain was 0.09 J/m², or 8% of their mean surface energy. The records give the forms so found, but a film with no such start may have missed as much."], "members": [{"member": "2 × (H2O taken up) on each face", "note": "It has left its phase, as it was cut, and its middle fits the tetragonal (P4₂/nmc) crystal.", "r²SCAN+rVV10": 169.3, "r²SCAN": 143.7, "PBEsol": 148.1, "LDA": 131.9, "one-shot HSE06": 162.2}, {"member": "4 × (H2O taken up) on each face", "note": "It has left its phase, as it was cut, and its middle fits the tetragonal (P4₂/nmc) crystal.", "r²SCAN+rVV10": -22.1, "r²SCAN": -11.6, "PBEsol": -18.2, "LDA": -130.8, "one-shot HSE06": 42.9}], "agreement": {"margin": 3.0, "all methods": {"on_each_member's_sign": {"agree": 1, "disagree": 1}, "on_each_pair's_order": {"agree": 1, "disagree": 0}}, "r²SCAN against r²SCAN+rVV10": {"on_each_member's_sign": {"agree": 2, "disagree": 0}, "on_each_pair's_order": {"agree": 1, "disagree": 0}, "mean_difference": -7.55, "mean_absolute_difference_as_percent_of_the_mean_size": 18.9, "mean_absolute_difference_in_changes_between_members_as_percent_of_their_mean_size": 18.9}, "PBEsol against r²SCAN+rVV10": {"on_each_member's_sign": {"agree": 2, "disagree": 0}, "on_each_pair's_order": {"agree": 1, "disagree": 0}, "mean_difference": -8.65, "mean_absolute_difference_as_percent_of_the_mean_size": 13.1, "mean_absolute_difference_in_changes_between_members_as_percent_of_their_mean_size": 13.1}, "LDA against r²SCAN+rVV10": {"on_each_member's_sign": {"agree": 2, "disagree": 0}, "on_each_pair's_order": {"agree": 1, "disagree": 0}, "mean_difference": -73.1, "mean_absolute_difference_as_percent_of_the_mean_size": 76.3, "mean_absolute_difference_in_changes_between_members_as_percent_of_their_mean_size": 37.3}, "one-shot HSE06 against r²SCAN+rVV10": {"on_each_member's_sign": {"agree": 1, "disagree": 1}, "on_each_pair's_order": {"agree": 1, "disagree": 0}, "mean_difference": 28.9, "mean_absolute_difference_as_percent_of_the_mean_size": 37.7, "mean_absolute_difference_in_changes_between_members_as_percent_of_their_mean_size": 37.7}}}, {"quantity": "the energy of the change from the bare film, against free H2O at 0 K, in eV for each (H2O taken up)", "methods_and_checks": ["Single points, in VASP unless another code is named, on r²SCAN+rVV10 structures that the learned potential PET-MAD searched, at 0 K with static nuclei. One-shot HSE06 is HSE06's energy and levels on r²SCAN+rVV10's orbitals, without self-consistency. r²SCAN+rVV10's adsorption energies of water, with no vibrations, against 10 heats measured on oxides' powders: 39% off on average (our mark is 25%), and 10 are too large in size; the changes between them are 59% off (mark 50%), and 26 of 33 go the right way. This missed our marks. r²SCAN+rVV10's adsorption energies of water and ammonia, with no vibrations, against 6 from thermal desorption off single faces of TiO2 and MgO: 24% off on average (our mark is 25%), and 5 are too large in size; the changes between them are 40% off (mark 50%), and 6 of 6 go the right way. This met our marks. r²SCAN+rVV10's surface energies with water, against 7 measured on powders: 62% off on average (our mark is 25%), and 0 are too large in size; the changes between them are 92% off (mark 50%), and 13 of 17 go the right way. This missed our marks. A search with twice the effort, from another seed, found a lower form, by over 0.02 J/m², in 3 of 34 films with an ending or moved ions that keep their phase. The largest gain was 0.09 J/m², or 8% of their mean surface energy. The records give the forms so found, but a film with no such start may have missed as much."], "members": [{"member": "2 × (H2O taken up) on each face", "note": "It has left its phase, as it was cut, and its middle fits the tetragonal (P4₂/nmc) crystal.", "r²SCAN+rVV10": -1.62, "r²SCAN": -1.567, "PBEsol": -1.4, "LDA": -1.577, "one-shot HSE06": -1.409}, {"member": "4 × (H2O taken up) on each face", "note": "It has left its phase, as it was cut, and its middle fits the tetragonal (P4₂/nmc) crystal.", "r²SCAN+rVV10": -1.288, "r²SCAN": -1.172, "PBEsol": -1.115, "LDA": -1.445, "one-shot HSE06": -1.003}], "agreement": {"margin": 0.03, "all methods": {"on_each_member's_sign": {"agree": 2, "disagree": 0}, "on_each_pair's_order": {"agree": 1, "disagree": 0}}, "r²SCAN against r²SCAN+rVV10": {"on_each_member's_sign": {"agree": 2, "disagree": 0}, "on_each_pair's_order": {"agree": 1, "disagree": 0}, "mean_difference": 0.0845, "mean_absolute_difference_as_percent_of_the_mean_size": 5.8, "mean_absolute_difference_in_changes_between_members_as_percent_of_their_mean_size": 19.0}, "PBEsol against r²SCAN+rVV10": {"on_each_member's_sign": {"agree": 2, "disagree": 0}, "on_each_pair's_order": {"agree": 1, "disagree": 0}, "mean_difference": 0.197, "mean_absolute_difference_as_percent_of_the_mean_size": 13.5, "mean_absolute_difference_in_changes_between_members_as_percent_of_their_mean_size": 14.2}, "LDA against r²SCAN+rVV10": {"on_each_member's_sign": {"agree": 2, "disagree": 0}, "on_each_pair's_order": {"agree": 1, "disagree": 0}, "mean_difference": -0.057, "mean_absolute_difference_as_percent_of_the_mean_size": 6.9, "mean_absolute_difference_in_changes_between_members_as_percent_of_their_mean_size": 60.2}, "one-shot HSE06 against r²SCAN+rVV10": {"on_each_member's_sign": {"agree": 2, "disagree": 0}, "on_each_pair's_order": {"agree": 1, "disagree": 0}, "mean_difference": 0.248, "mean_absolute_difference_as_percent_of_the_mean_size": 17.1, "mean_absolute_difference_in_changes_between_members_as_percent_of_their_mean_size": 22.3}}}]}